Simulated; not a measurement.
{"formula": "V5W4Mo", "space_group": "P4/mmm", "property": "electric field gradients and quadrupole couplings", "method": {"name": "r²SCAN", "program": "dft", "known_error": "In our tests on 74 crystals, 83 quadrupole couplings of various elements lay typically 10% from the measured ones, and within 25% four times in five, though small ones can be far off."}, "notes": ["The gradients are for atoms at rest. Vzz is the tensor's principal value of largest size. A coupling is the size of eQVzz/h, for the isotope's tabulated quadrupole moment Q (Stone, IAEA, INDC(NDS)-0833, 2021). A site's number counts its element's sites in the structure's order.", "Spin–orbit coupling is left out, which can move the gradients at and beside W. In our tests it moved some heavy elements' by next to nothing, and Bi's in Bi₂Se₃ by over half.", "We haven't compared a gradient at W1 and W2 with measurement, so the known error doesn't cover it."], "caution": "Some of these results are doubtful; see the notes after them.", "structure": {"cell": {"a": 3.063, "c": 15.33}, "sites": [["V", "1a", 0, 0, 0], ["V", "2g", 0, 0, 0.2002], ["V", "2g", 0, 0, 0.4008], ["W", "2h", 0.5, 0.5, 0.1001], ["W", "2h", 0.5, 0.5, 0.3001], ["Mo", "1d", 0.5, 0.5, 0.5]], "relaxed_in": "r²SCAN", "starting_structure": "a calculated one from the Alexandria database"}, "values": {"sites": {"V1": {"Vzz_1e21_V_per_m2": -0.01}, "V2": {"Vzz_1e21_V_per_m2": 0.06, "asymmetry": 0.0, "Vzz_axis": "along c", "isotope": "51V", "quadrupole_coupling_size_MHz": 0.078, "highest_NQR_line_MHz": 0.017}, "V3": {"Vzz_1e21_V_per_m2": -0.06, "asymmetry": 0.0, "Vzz_axis": "along c", "isotope": "51V", "quadrupole_coupling_size_MHz": 0.073, "highest_NQR_line_MHz": 0.016}, "W1": {"Vzz_1e21_V_per_m2": 0.39, "asymmetry": 0.0}, "W2": {"Vzz_1e21_V_per_m2": 1.15, "asymmetry": 0.0}, "Mo": {"Vzz_1e21_V_per_m2": -1.2, "asymmetry": 0.0, "isotope": "95Mo", "quadrupole_coupling_size_MHz": 0.636, "highest_NQR_line_MHz": 0.191}}}, "ground_state": {"method": "r²SCAN", "program": "dft", "energy_above_hull_meV_per_atom": 6, "magnetic_order": "none"}, "notes_on_the_results": {"notes": ["At V1, a coarser mesh of k-points changes the gradient by 262%.", "At V2, a coarser mesh of k-points changes the gradient by 32%.", "At V3, a coarser mesh of k-points changes the gradient by 51%.", "By Löwdin's projections, V1's d orbitals hold 3.98 electrons, and dxy + dx²−y² − (dxz + dyz)/2 − dz² is 0.00, with z along the axis of Vzz; V2's d orbitals hold 3.98 electrons, and dxy + dx²−y² − (dxz + dyz)/2 − dz² is 0.00, with z along the axis of Vzz; V3's d orbitals hold 3.95 electrons, and dxy + dx²−y² − (dxz + dyz)/2 − dz² is −0.01, with z along the axis of Vzz. These counts move charge from anions to cations, so they compare only between sites with like neighbours, and to about 0.03 electron. A positive imbalance makes Vzz more positive, but uneven p orbitals, which aren't counted, often outweigh it.", "At W1, W2 and Mo, a coarser mesh of k-points may change the gradient by up to a quarter, or by 0.04 × 10²¹ V/m² where it is small.", "At V1 the asymmetry comes out as 0.00, with Vzz along c, and 51V's coupling and highest NQR line as 0.0076 and 0.0016 MHz. Only Vzz is given as a value, and it shows only that the gradient is near zero, since in a metal so small a one may be mostly the k-mesh's noise."]}, "run_times": {"this_property": ["r²SCAN single point with electric field gradients (10 atoms, 2,888 k-points): 19 s on 16 vCPUs (AMD EPYC).", "r²SCAN single point with electric field gradients (10 atoms, 1,350 k-points): 34 s on 4 vCPUs (AMD EPYC).", "r²SCAN single point (10 atoms, 676 k-points): 29 s on 4 vCPUs (AMD EPYC).", "Together these used 9.3 vCPU-minutes."]}}